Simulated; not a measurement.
{"formula": "WRh5Zn4", "space_group": "P4/mmm", "property": "orbital make-up of the electronic states", "method": {"name": "r²SCAN, with Löwdin's projections of the states", "program": "our DFT code", "known_error": "In our tests on 61 crystals, our DFT code and VASP agreed within 0.05 eV on a centre and 1 point on a share nine times in ten, but another choice of orbitals often changes a share by 10 to 60% of itself, and typically moves a centre by 0.1 eV, or by 0.3 for an early metal's d and 0.7 for a metal's p."}, "notes": ["Our DFT code projects the states on free atoms' orbitals, made orthogonal by Löwdin's method, and our own script averages over energy, so counts and shares are approximate.", "A shell's centre is the mean energy of the middle 80% of its filled states, over all its element's atoms, and its marks are the means around their 10% and 90% points. Its count includes its share of the bonds, so a formally empty shell has one too.", "In our tests against measurement (in arXiv:1505.05245 and arXiv:2007.11150), r²SCAN put the d states of Zn and Cd 1.6 to 3.2 eV too high.", "Energies are from the Fermi level, and states are counted down to −12 eV, or −17 for W 5d and Zn 3d. A shell may have gaps between its marks, so its centre is a mean and needn't be a level. Weight in a distant band can pull a mark far out, and the centre too.", "Densities of states are of both spins, and are converged to about 5%, except beside narrow peaks and in dips. Those at the Fermi level are averaged over about 0.1 eV, so beside a steep edge they take in its tail.", "The rest of the states lies in shells that aren't named, such as most elements' outer s, or in no orbital, as between the atoms. Most metals' empty p shells aren't projected on, so their neighbours' counts and shares take in part of that weight.", "These states are calculated without spin–orbit coupling, which would split W 5d."], "values": {"filled_shells": {"W 5d": {"electrons_per_atom": 4.8, "centre_eV": -2.99, "lower_mark_eV": -5.3, "upper_mark_eV": -0.5}, "Rh 4d": {"electrons_per_atom": 8.6, "centre_eV": -2.36, "lower_mark_eV": -5.1, "upper_mark_eV": -0.6}, "Zn 3d": {"electrons_per_atom": 10.0, "centre_eV": -6.85, "lower_mark_eV": -7.3, "upper_mark_eV": -5.8}}, "states_at_the_fermi_level_per_eV_per_atom": 0.52, "mean_states_per_eV_per_atom_in_ranges_from_the_fermi_level": {"−1.5 to 0 eV": 1.1, "−0.3 to 0 eV": 0.73, "0 to 0.3 eV": 0.46, "0 to 1.5 eV": 0.38}, "shares_at_the_fermi_level_percent": {"Rh 4d": 64, "W 5d": 16, "Zn 3d": 2, "the rest": 19}, "states_at_the_fermi_level_per_eV_per_atom_of_its_element": {"W 5d": 0.85, "Rh 4d": 0.67, "Zn 3d": 0.02}}, "structure": {"cell": {"a": 2.911, "c": 15.987}, "sites": [["W", "1a", 0, 0, 0], ["Rh", "1d", 0.5, 0.5, 0.5], ["Rh", "2h", 0.5, 0.5, 0.1095], ["Rh", "2h", 0.5, 0.5, 0.3063], ["Zn", "2g", 0, 0, 0.2111], ["Zn", "2g", 0, 0, 0.4033]], "relaxed_in": "r²SCAN", "starting_structure": "a calculated one from the Alexandria database"}, "ground_state": {"method": "r²SCAN", "program": "our DFT code", "energy_above_hull_meV_per_atom": 59, "magnetic_order": "none"}, "notes_on_the_results": {"notes": ["Within 1.5 eV of the Fermi level the density of states, per eV and atom and averaged over about 0.1 eV, is highest (1.43) at −0.75 eV. Within 1.5 eV of the Fermi level it is lowest (0.28) at +0.75 eV."]}, "run_times": {"this_property": ["Our DFT code, r²SCAN single point with density of states (10 atoms, 432 k-points, 2,420-point k-mesh for the density of states): 18 s on 16 vCPUs (AMD EPYC)."]}}